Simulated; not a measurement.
{"material": "amorphous SiO₂/largely crystalline HfO₂ with an oxide layer of Zr, at 3.6×10¹⁴ cations/cm²", "family": "thinner and thicker dipole layers between amorphous silica and largely crystalline hafnia", "design": {"dopant": "Zr", "codopant": null, "share": 50, "cations": 4}, "added_cations_1e14_per_cm2": {"Zr": 3.63}, "method": "Learned potentials made this structure. NEP89 quenched the two films, and PET-MAD relaxed them, and then, with every mass set to 25 u, melted the middle of the stack at 5000 K, held it at 3200 K for 4.5 ps, cooled it to 1400 K in 9 ps and then to 100 K, and relaxed it. r²SCAN at 500 eV (PAW, Γ point, dipole correction) then relaxed it for up to 12 steps, towards 0.12 eV/Å. Atoms tagged 0 stayed where the potentials put them, and those tagged 2 moved as one body. The undoped stacks' and crystalline oxides' values were calculated beforehand in the DFT code, with the same PAW files. A threshold shift is the vacuum step of a blank, which is the same stack with a layer of HfO₂, less this stack's. The blank's layer has as many cations as this one. What HSE06 adds to the blank is taken from a blank with eight. No cell was tested for whether bonds still join the silica to the hafnia.", "check_against_measurements": "At this dose the method failed its check. With La, Al and Y, mean shifts from the blank were 0.165 V off, where predicting no shift gives 0.166, though the three came out in the measured order. From the stack with no layer, which wasn't the check's zero, they were 0.05 V off. The measured values were interpolated or scaled from other doses, and the other elements and quantities are unchecked at this one. No measured shift was compared for Zr.", "limits": "There is no silicon channel, gate metal or fixed charge, and the layer was put at the interface by hand. The potentials have no explicit long-range electrostatics. PET-MAD's energies favour large dipoles more than r²SCAN's do, so it probably exaggerates differences between layers. The slab's free faces can set its gap. The melt's height is fixed by an assumed volume for each oxide, which the added thickness mostly repeats.", "note": "This is one small glass. Its step scatters from glass to glass by 0.6 to 1.2 V, depending on the layer, so only the mean of many is a prediction. A state's shares are as the DFT code divides it among the atoms, and another division would give other shares.", "zero_of_the_shifts": "The blank only adds HfO₂ to HfO₂, which should shift nothing, yet its vacuum step lies 0.21 ± 0.05 V from that of the stack with no layer, for an unknown cause. So the zero of these shifts is unsure by about that much, and those from the blank were mostly more negative than the measured ones. This layer's mean shift is negative from the blank and positive from the stack with no layer, so the calculation doesn't show which way it moves a threshold.", "threshold_shift_of_all_cells_V": {"mean": -0.005, "standard_error": 0.066, "cells": 126, "mean_from_the_stack_with_no_layer": 0.207}, "r2SCAN": {"vacuum_step_hafnia_less_silica_eV": -1.263, "slab_gap_eV": 4.206, "highest_filled_state_shares": {"O": 0.96, "Si": 0.01, "Hf": 0.02, "Zr": 0.01}, "lowest_empty_state_shares": {"O": 0.4, "Si": 0.01, "Hf": 0.25, "Zr": 0.35}, "threshold_shift_V": 0.578, "largest_force_left_eV_per_angstrom": 0.088, "dopants": {"Zr": {"effective_coordination_number": 5.06, "oxygen_bond_angstrom": 2.071, "share_of_its_oxygens_on_Si": 0.55, "share_of_its_oxygens_on_Hf": 0.5}}, "Si_O_Si_bridges": 43, "oxygens_on_one_Si": 10, "O_O_bonds": 0}, "structure_from_the_learned_potentials": {"cell_angstrom": [10.5, 10.5, 28.0], "elements": "O O O Si O Si Si Si O O O O O O Si O Si Si O O O O O O Si O Si O O Si Si Si O Si O O O Si Si O O O O O O O O Si O O O Si O Si O O O O O O Si O Si O Si O Si O Si O Si O O O O O O O Hf O O O O O O Hf Hf Hf O Hf O Hf O O Hf O O O O O O O O O O Hf O O Hf O O O O Hf O Hf Hf O O O O Hf O Hf O O Hf O O O Hf Hf O O Hf Hf Hf Hf O Hf Hf O O Hf O O Zr Zr O Zr O O O O O Zr", "tags": "101000111111111001111000110001010101111100111011101011100000001001110000112112112122122211111222121211211222112211112222212112211111212222212221111111111111", "positions_angstrom": [[3.447, 6.738, 10.285], [4.009, 0.845, 5.845], [1.493, 0.559, 12.094], [4.506, 9.771, 5.96], [3.148, 3.468, 6.313], [2.521, 4.906, 6.909], [4.444, 6.105, 9.217], [8.826, 3.04, 9.359], [9.213, 1.05, 15.253], [9.802, 7.778, 12.306], [8.912, 2.63, 13.237], [2.876, 8.853, 11.606], [9.493, 5.195, 12.708], [9.042, 10.309, 12.226], [5.302, 3.215, 13.44], [4.399, 2.02, 8.205], [7.486, 9.611, 6.152], [4.635, 1.065, 9.538], [5.959, 3.936, 12.149], [3.236, 0.511, 10.129], [7.258, 8.298, 11.981], [7.993, 0.663, 6.01], [10.472, 0.589, 6.395], [8.596, 8.468, 5.737], [5.166, 0.272, 13.855], [8.127, 7.188, 14.159], [9.773, 7.464, 6.293], [3.448, 8.718, 5.249], [9.188, 4.302, 8.423], [5.922, 3.601, 10.552], [3.411, 1.947, 6.908], [9.59, 6.668, 13.43], [0.634, 7.739, 5.404], [2.124, 3.086, 13.933], [2.069, 1.305, 7.566], [5.098, 2.219, 10.576], [2.002, 6.565, 12.49], [8.779, 8.851, 11.628], [2.264, 7.448, 11.153], [7.326, 3.21, 9.892], [2.666, 6.396, 6.201], [0.243, 10.16, 8.79], [9.028, 8.712, 10.047], [2.102, 4.457, 14.766], [1.75, 1.645, 14.615], [9.349, 5.873, 6.22], [5.68, 10.275, 9.57], [2.881, 10.451, 11.61], [1.038, 7.802, 10.101], [8.902, 1.745, 8.289], [5.387, 4.929, 9.802], [9.834, 4.478, 6.934], [5.745, 6.93, 14.058], [9.844, 3.634, 12.342], [0.878, 3.204, 12.798], [1.863, 9.152, 7.089], [10.144, 7.732, 7.87], [6.03, 9.548, 5.379], [9.42, 3.087, 6.129], [0.948, 4.583, 7.083], [9.185, 1.55, 6.688], [3.348, 5.159, 8.266], [6.737, 8.057, 13.493], [7.209, 9.273, 7.714], [2.166, 7.961, 5.975], [9.717, 3.193, 10.751], [10.418, 8.596, 9.217], [0.131, 6.739, 14.643], [1.078, 0.036, 7.451], [4.611, 9.432, 7.558], [5.838, 8.989, 8.512], [5.655, 7.423, 8.901], [0.485, 2.627, 17.148], [8.316, 4.353, 18.731], [1.642, 4.304, 22.698], [0.775, 9.73, 16.945], [5.746, 7.704, 19.087], [4.081, 0.795, 22.748], [1.92, 9.597, 18.639], [0.496, 9.739, 14.315], [1.677, 2.557, 20.742], [6.021, 3.999, 14.681], [1.641, 0.804, 22.695], [6.894, 7.798, 22.699], [0.559, 0.733, 19.063], [5.518, 4.298, 21.225], [0.27, 4.301, 21.223], [8.187, 6.047, 22.323], [0.472, 4.334, 19.1], [9.729, 0.807, 17.321], [5.85, 9.401, 17.173], [4.771, 0.626, 17.241], [0.384, 6.028, 17.198], [4.084, 4.297, 22.749], [5.518, 0.796, 21.226], [9.331, 0.8, 22.751], [3.063, 1.112, 18.257], [1.679, 9.549, 20.741], [8.691, 9.471, 17.118], [9.334, 4.299, 22.749], [3.32, 9.473, 17.091], [0.521, 7.972, 18.998], [9.65, 2.552, 20.933], [5.797, 6.21, 16.925], [8.519, 4.329, 15.406], [8.185, 9.547, 22.324], [9.655, 9.552, 20.935], [4.402, 2.547, 20.936], [7.25, 9.506, 18.654], [5.868, 4.258, 19.085], [6.928, 6.05, 20.74], [9.653, 6.049, 20.93], [8.314, 7.732, 18.954], [7.806, 2.472, 15.124], [6.143, 2.04, 16.736], [9.705, 4.322, 17.313], [8.184, 2.549, 22.326], [4.403, 9.546, 20.933], [6.93, 9.543, 20.742], [6.893, 4.301, 22.696], [1.643, 7.798, 22.692], [7.046, 2.574, 18.6], [1.679, 6.046, 20.737], [4.415, 7.751, 17.435], [2.958, 4.276, 18.409], [4.404, 6.047, 20.933], [0.267, 0.802, 21.226], [5.758, 0.81, 19.068], [3.062, 7.743, 18.932], [8.509, 2.534, 17.097], [1.963, 5.98, 18.492], [1.832, 2.698, 18.648], [9.335, 7.797, 22.745], [8.289, 0.792, 18.808], [0.27, 7.798, 21.221], [5.522, 7.796, 21.226], [2.934, 6.046, 22.321], [2.933, 2.548, 22.324], [4.083, 7.796, 22.749], [9.682, 7.757, 17.481], [2.935, 9.545, 22.323], [6.927, 2.547, 20.743], [6.89, 0.798, 22.696], [7.012, 5.988, 18.65], [4.268, 0.44, 15.199], [4.163, 0.242, 12.614], [2.166, 10.033, 15.278], [2.113, 6.498, 14.56], [2.955, 6.553, 16.648], [10.399, 0.793, 13.35], [6.04, 1.706, 13.748], [3.701, 3.041, 13.366], [2.89, 8.361, 14.623], [8.33, 6.258, 16.937], [6.23, 9.538, 13.986], [6.922, 5.746, 15.332]]}, "structure_after_r2SCAN": {"cell_angstrom": [10.5, 10.5, 28.0], "elements": "O O O Si O Si Si Si O O O O O O Si O Si Si O O O O O O Si O Si O O Si Si Si O Si O O O Si Si O O O O O O O O Si O O O Si O Si O O O O O O Si O Si O Si O Si O Si O Si O O O O O O O Hf O O O O O O Hf Hf Hf O Hf O Hf O O Hf O O O O O O O O O O Hf O O Hf O O O O Hf O Hf Hf O O O O Hf O Hf O O Hf O O O Hf Hf O O Hf Hf Hf Hf O Hf Hf O O Hf O O Zr Zr O Zr O O O O O Zr", "tags": "101000111111111001111000110001010101111100111011101011100000001001110000112112112122122211111222121211211222112211112222212112211111212222212221111111111111", "positions_angstrom": [[3.444, 6.751, 10.27], [4.009, 0.845, 5.845], [1.402, 0.6, 11.932], [4.506, 9.771, 5.96], [3.148, 3.468, 6.313], [2.521, 4.906, 6.909], [4.442, 6.113, 9.204], [8.797, 3.034, 9.33], [9.115, 1.042, 15.081], [9.711, 7.839, 12.217], [8.839, 2.669, 13.126], [2.772, 8.854, 11.572], [9.415, 5.241, 12.586], [8.906, 10.354, 12.101], [5.206, 3.222, 13.335], [4.399, 2.02, 8.205], [7.486, 9.611, 6.152], [4.622, 1.048, 9.518], [5.91, 3.958, 12.082], [3.204, 0.457, 10.015], [7.158, 8.303, 11.824], [7.993, 0.663, 6.01], [10.472, 0.589, 6.395], [8.596, 8.468, 5.737], [5.08, 0.279, 13.705], [8.016, 7.217, 14.011], [9.773, 7.464, 6.293], [3.448, 8.718, 5.249], [9.188, 4.302, 8.423], [5.891, 3.589, 10.495], [3.411, 1.947, 6.908], [9.496, 6.711, 13.313], [0.634, 7.739, 5.404], [2.041, 3.094, 13.831], [2.069, 1.305, 7.566], [5.051, 2.213, 10.562], [1.92, 6.53, 12.419], [8.675, 8.883, 11.519], [2.218, 7.43, 11.105], [7.287, 3.179, 9.838], [2.666, 6.396, 6.201], [0.243, 10.16, 8.79], [8.978, 8.728, 9.958], [2.003, 4.442, 14.696], [1.676, 1.643, 14.487], [9.349, 5.873, 6.22], [5.689, 10.278, 9.566], [2.788, 10.448, 11.494], [0.998, 7.772, 10.057], [8.902, 1.745, 8.289], [5.387, 4.927, 9.75], [9.834, 4.478, 6.934], [5.642, 6.918, 13.87], [9.784, 3.678, 12.26], [0.811, 3.245, 12.705], [1.863, 9.152, 7.089], [10.144, 7.732, 7.87], [6.03, 9.548, 5.379], [9.42, 3.087, 6.129], [0.948, 4.583, 7.083], [9.185, 1.55, 6.688], [3.348, 5.159, 8.266], [6.629, 8.059, 13.329], [7.209, 9.273, 7.714], [2.166, 7.961, 5.975], [9.69, 3.186, 10.698], [10.398, 8.602, 9.197], [0.015, 6.777, 14.544], [1.078, 0.036, 7.451], [4.611, 9.432, 7.558], [5.838, 8.989, 8.512], [5.655, 7.423, 8.901], [0.383, 2.643, 16.944], [8.213, 4.37, 18.53], [1.538, 4.313, 22.497], [0.684, 9.752, 16.745], [5.649, 7.718, 18.893], [3.976, 0.804, 22.547], [1.813, 9.605, 18.448], [0.412, 9.747, 14.12], [1.573, 2.566, 20.54], [5.892, 3.996, 14.593], [1.536, 0.812, 22.493], [6.789, 7.807, 22.498], [0.453, 0.746, 18.868], [5.414, 4.307, 21.024], [0.166, 4.309, 21.021], [8.082, 6.056, 22.121], [0.363, 4.338, 18.905], [9.63, 0.812, 17.141], [5.753, 9.414, 16.985], [4.67, 0.637, 17.072], [0.288, 6.028, 17.018], [3.979, 4.306, 22.548], [5.414, 0.805, 21.025], [9.227, 0.808, 22.549], [2.953, 1.132, 18.068], [1.575, 9.557, 20.539], [8.596, 9.478, 16.933], [9.23, 4.308, 22.547], [3.226, 9.489, 16.931], [0.416, 7.986, 18.793], [9.546, 2.56, 20.731], [5.688, 6.236, 16.736], [8.409, 4.338, 15.234], [8.081, 9.555, 22.123], [9.55, 9.561, 20.734], [4.297, 2.555, 20.734], [7.157, 9.509, 18.456], [5.769, 4.268, 18.878], [6.824, 6.058, 20.538], [9.548, 6.058, 20.728], [8.219, 7.734, 18.758], [7.714, 2.474, 14.969], [6.055, 2.029, 16.555], [9.609, 4.328, 17.122], [8.079, 2.557, 22.124], [4.299, 9.554, 20.731], [6.825, 9.552, 20.54], [6.789, 4.31, 22.494], [1.538, 7.806, 22.491], [6.946, 2.586, 18.41], [1.575, 6.054, 20.535], [4.314, 7.771, 17.264], [2.851, 4.284, 18.228], [4.299, 6.055, 20.731], [0.163, 0.811, 21.024], [5.653, 0.816, 18.88], [2.967, 7.753, 18.759], [8.418, 2.539, 16.924], [1.861, 5.984, 18.318], [1.724, 2.708, 18.448], [9.23, 7.806, 22.544], [8.188, 0.798, 18.621], [0.166, 7.807, 21.019], [5.417, 7.805, 21.024], [2.83, 6.055, 22.12], [2.829, 2.557, 22.122], [3.979, 7.805, 22.548], [9.578, 7.756, 17.276], [2.83, 9.554, 22.122], [6.822, 2.556, 20.541], [6.786, 0.806, 22.494], [6.91, 5.998, 18.452], [4.177, 0.435, 15.04], [4.073, 0.266, 12.477], [2.073, 10.034, 15.103], [2.0, 6.482, 14.486], [2.859, 6.549, 16.501], [10.3, 0.813, 13.194], [5.952, 1.711, 13.607], [3.608, 3.063, 13.247], [2.792, 8.343, 14.504], [8.221, 6.272, 16.738], [6.133, 9.539, 13.835], [6.812, 5.753, 15.161]]}, "run_times": ["melt and quench of 2 cells with the learned potential PET-MAD, 64 runs (156 atoms): 1,876 to 5,556 s each on 4 vCPUs (AMD EPYC, Intel Xeon).", "r²SCAN relaxation, 128 runs (156 atoms): 100 to 693 s each on 16 vCPUs (AMD EPYC, Intel Xeon).", "HSE06 single point, 4 runs (156 atoms): 367 to 879 s each on 16 vCPUs (AMD EPYC, Intel Xeon)."]}